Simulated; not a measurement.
{"material": "C2/c Ta₂O₅(100) on P-6m2 WN(0001)", "what": "A dielectric film's permittivity, and the inverse capacitance of its ideal interface, calculated in r²SCAN+rVV10", "check_against_measurements": "The interface capacitance from this method failed its check against measurements, so it is only an ideal, abrupt interface's and shouldn't be taken for a real device's. On six measured capacitors it did worse than guessing, being about 60 m²/F too low for two of amorphous Al₂O₃, for which sapphire stood in, and from 7 too low to 9 too high for the others. The permittivities were far better than guessing, but also missed the bars that were set beforehand: the static one through a few crystals with soft modes, and the electronic one narrowly.", "cell": {"method": "Both lattices are from r²SCAN+rVV10 in VASP, and the electrode is strained to fit the film. This is the pair's smallest fit, whose faces needn't be those that would grow. The learned potential PET-MAD, with D3's dispersion, relaxed 32 placings and chose the endings and how the two lie. r²SCAN+rVV10 in our DFT code then relaxed the stack to 0.01 eV/Å, within any symmetry that it nearly had, and with the electrode's last 3 Å held where that potential left it. The DFT runs have no spin. It wasn't searched for unstable modes, and nothing tests whether the two would react.", "film": {"bulk_lattice_lengths_A": [12.798, 4.838, 5.511], "atoms": 56, "thickness_between_outer_atoms_A": 23.6, "plane_at_the_interface_before_relaxing": "2 O"}, "electrode": {"bulk_lattice_lengths_A": [2.845, 2.845, 2.888], "atoms": 32, "thickness_between_outer_atoms_A": 10.0, "plane_at_the_interface_before_relaxing": "4 W", "strain_in_the_plane": "−1.8% and −3.1%"}, "shortest_distance_across": "2.02 Å, from the electrode's W to the film's O"}, "warnings": ["This is the B form of Ta₂O₅, which is made under pressure, and not the form of usual films."], "definitions": "The permittivity is along the film's normal. For a film of thickness t, 1/C per area is t/(ε ε₀) plus this one interface's inverse capacitance, and a capacitor's other interface adds its own. t counts from where the film would begin if all its atoms had the density of its middle, and each Å by which that plane is moved into the film adds 11.29/ε m²/F. A negative value only means that the film acts thinner than t. The added oxide thickness is the same quantity in Å of SiO₂. The electrode's imperfect screening is included. A small part of that, the Fermi level's rise within its bands, was worked out from its levels outside the program. Here t counts from 1.21 Å above the electrode's highest atom. Our DFT code's own output counts t from the input's dielectric_boundary, midway between the two sides, and lacks that small part, so it prints another value.", "with_relaxed_ions": {"method": "r²SCAN+rVV10, on 6×5 k-points with 0.15 eV of Gaussian smearing. A charged sheet over the film draws in 3×10¹² electrons per cm², and the values come from a straight line through the potential's change in the film. The ions relax in its field, at 0 K, with the film free along its normal and in shear but clamped in its plane. Constant forces cancel those that the first relaxation left.", "program": "Our DFT code (PAW, 500 eV)", "known_error": "The permittivity was a median of 4% from measurements at room temperature, on 39 crystals, but four of the five measured above 30 came out 18 to 110% too high. The inverse capacitance failed its check, and in trials on about 40 stacks a thicker film, a tighter relaxation or an electrode's finer k-mesh moved it by up to 0.8 m²/F, but for one that then fell into another structure.", "warnings": ["Some of these results are doubtful; see the notes after them."], "errors_from_the_lines_bend_and_any_leak_alone": {"permittivity": 3.0, "inverse_capacitance_m2_per_F": 0.6}, "static_permittivity": 28.2, "inverse_interface_capacitance_m2_per_F": -0.4, "added_oxide_thickness_A": -0.1, "notes_on_the_results": {"warnings": ["The gate stack's results may be inaccurate because the permittivity varies by 11.5% near the middle of the film. Use a thicker film of one material."]}}, "with_frozen_ions": {"method": "r²SCAN+rVV10, on 6×5 k-points with 0.15 eV of Gaussian smearing. A charged sheet over the film draws in 3×10¹² electrons per cm², and the values come from a straight line through the potential's change in the film. The ions are frozen.", "program": "Our DFT code (PAW, 500 eV)", "known_error": "The permittivity was 5% too high on average, against 36 measured crystals. This inverse capacitance wasn't compared with measurements. A k-mesh twice as fine moved it by up to 0.3 m²/F on ten electrodes. VASP repeated it within 0.5 on five of the six stacks that had a value in both codes.", "errors_from_the_lines_bend_and_any_leak_alone": {"permittivity": 0.04, "inverse_capacitance_m2_per_F": 0.2}, "electronic_permittivity": 5.12, "inverse_interface_capacitance_m2_per_F": -1.5, "added_oxide_thickness_A": -0.5}, "bulk_crystal": {"method": "The dielectric response of the film's bulk crystal in r²SCAN+rVV10, along the film's normal, at 0 K and in a fixed cell", "program": "our DFT code", "known_error": "Against measurements, the electronic value was 5% too high on average (41 crystals). The static one was a median of 5% off (43), but up to 60% too high where a mode is soft, and over three times too high in rutile.", "pressure_at_this_lattice_GPa": 0.1, "static_permittivity": 28.0, "electronic_permittivity": 5.12}, "structure": {"about": "As relaxed above. The first 56 atoms are the film's.", "cell_in_the_plane_A": [[4.838, 0.0], [0.0, 5.511]], "symbols": "O O Ta Ta O O O O O O Ta Ta O O O O Ta Ta O O O O O O Ta Ta O O O O Ta Ta O O O O O O Ta Ta O O O O Ta Ta O O O O O O Ta Ta O O N W N W N W N W N W N W N W N W N W N W N W N W N W N W N W N W", "positions_A": "2.54 3.42 41.54; 2.24 0.67 41.54; 3.46 1.91 40.73; 1.31 4.67 40.73; 4.67 0.40 40.69; 0.11 3.15 40.69; 1.91 4.76 38.94; 2.87 2.01 38.94; 0.25 1.12 37.60; 4.53 3.88 37.60; 1.20 5.10 37.21; 3.58 2.35 37.21; 2.04 3.31 36.40; 2.74 0.55 36.40; 0.32 5.00 35.29; 4.46 2.24 35.29; 1.16 3.20 34.48; 3.62 0.44 34.48; 2.11 1.67 34.09; 2.67 4.43 34.09; 4.34 0.81 32.75; 0.44 3.57 32.74; 2.67 2.70 31.39; 2.11 -0.05 31.40; 3.62 1.18 31.01; 1.16 3.93 31.01; 4.46 4.89 30.20; 0.32 2.13 30.20; 2.74 1.07 29.09; 2.04 3.83 29.09; 3.58 4.78 28.27; 1.20 2.02 28.28; 4.53 3.25 27.89; 0.25 0.50 27.90; 1.92 2.39 26.55; 2.86 5.14 26.54; 0.24 4.27 25.17; 4.51 1.53 25.23; 1.17 2.73 24.82; 3.56 0.02 24.80; 2.04 0.96 24.00; 2.73 3.70 24.02; 0.31 2.62 22.89; 4.44 -0.10 22.87; 1.11 0.86 21.97; 3.56 3.60 22.17; 2.09 4.81 21.67; 2.66 2.07 21.69; 4.36 3.92 20.43; 0.55 1.22 20.24; 2.78 0.52 19.18; 2.11 3.47 18.15; 3.67 4.44 18.79; 1.37 1.59 18.36; 4.55 2.60 18.01; 0.23 5.39 17.95; 1.44 5.18 6.00; 4.68 5.18 7.16; 1.45 5.18 8.69; 4.68 5.19 10.09; 1.44 5.19 11.56; 4.66 5.15 13.01; 1.41 5.13 14.45; 4.69 5.24 15.96; 1.44 2.43 6.00; 4.68 2.43 7.16; 1.45 2.43 8.69; 4.68 2.42 10.10; 1.44 2.43 11.56; 4.67 2.46 13.03; 1.40 2.48 14.48; 4.62 2.47 16.00; 3.86 1.05 6.00; 2.26 1.05 7.16; 3.87 1.05 8.69; 2.26 1.05 10.09; 3.84 1.05 11.56; 2.24 1.05 13.02; 3.91 1.06 14.41; 2.26 1.04 15.80; 3.86 3.81 6.00; 2.26 3.80 7.16; 3.87 3.80 8.69; 2.25 3.81 10.10; 3.86 3.81 11.53; 2.26 3.80 13.04; 3.83 3.82 14.53; 2.22 3.78 16.04"}, "run_times": ["structure search with the learned potential PET-MAD and D3 (88 atoms): 198 s on 16 vCPUs (AMD EPYC).", "r²SCAN+rVV10 relaxation of the stack in our DFT code (88 atoms): 1,569 s on 16 vCPUs (AMD EPYC).", "r²SCAN+rVV10 gating of the stack with frozen ions in our DFT code (88 atoms): 754 s on 16 vCPUs (AMD EPYC).", "r²SCAN+rVV10 gating of the stack with relaxed ions in our DFT code (88 atoms): 3,560 s on 32 vCPUs (AMD EPYC).", "r²SCAN+rVV10 dielectric response of the bulk crystal in our DFT code (14 atoms): 169 s on 16 vCPUs (AMD EPYC)."]}